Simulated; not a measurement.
{"formula": "CrF5", "space_group": "C2/c", "property": "electric field gradients and quadrupole couplings", "method": {"name": "r²SCAN+U+rVV10 (U = 1 eV on Cr)", "program": "dft", "known_error": "In our tests on 74 crystals, none a known magnet or with a U, 83 quadrupole couplings lay typically 10% from the measured ones, but small ones can be far off, and in four salts with nearly degenerate d orbitals Fe's Mössbauer splittings were mostly 1.6 to 3 times too large."}, "notes": ["The gradients are for atoms at rest. Vzz is the tensor's principal value of largest size. A coupling is the size of eQVzz/h, for the isotope's tabulated quadrupole moment Q (Stone, IAEA, INDC(NDS)-0833, 2021). A site's number counts its element's sites in the structure's order.", "The gradients are those of the magnetic state, whose order, uneven filling of the orbitals or slight distortion can give a site a gradient or an asymmetry that the structure's symmetry forbids. Where it makes a site's atoms differ, the largest is given. An NQR line leaves out the hyperfine field of that order, which would split it.", "The remaining notes are on the crystal's structure and ground state.", "In our tests on five chlorides and bromides, the gap in r²SCAN with a U was up to 1.5 eV too narrow. We have tested no fluoride, whose gap may be several eV too narrow.", "r²SCAN+U+rVV10 can choose the wrong magnetic order, or give one to a crystal that really has none."], "caution": "The crystal's structure or ground state is in some doubt; see the notes after the results.", "values": {"sites": {"Cr": {"Vzz_1e21_V_per_m2": -12.0, "asymmetry": 0.23, "Vzz_axis": "at 45° to its shortest bond (to F)", "isotope": "53Cr", "quadrupole_coupling_size_MHz": 43.5, "highest_NQR_line_MHz": 21.9}, "F1": {"Vzz_1e21_V_per_m2": 15.3, "asymmetry": 0.21}, "F2": {"Vzz_1e21_V_per_m2": 7.4, "asymmetry": 0.4}, "F3": {"Vzz_1e21_V_per_m2": 7.11, "asymmetry": 0.42}}}, "structure": {"cell": {"a": 4.994, "b": 8.975, "c": 6.844, "beta": 109.12}, "sites": [["Cr", "4c", 0.25, 0.25, 0], ["F", "4e", 0, 0.6723, 0.25], ["F", "8f", 0.0254, 0.1551, 0.4561], ["F", "8f", 0.1781, 0.4, 0.1317]], "relaxed_in": "r²SCAN+U+rVV10 (U = 1 eV on Cr)", "starting_structure": "a calculated one from the Materials Project"}, "ground_state": {"method": "r²SCAN+U+rVV10", "program": "dft", "energy_above_hull_meV_per_atom": 57, "magnetic_order": "ferromagnetic", "kind_of_order_is_decided_in_this_method": false}, "notes_on_the_results": {"notes": ["By Löwdin's projections, Cr's d orbitals hold 3.94 electrons, and dxy + dx²−y² − (dxz + dyz)/2 − dz² is −0.27, with z along the axis of Vzz. These counts move charge from anions to cations, so they compare only between sites with like neighbours, and to about 0.03 electron. A positive imbalance makes Vzz more positive, but uneven p orbitals, which aren't counted, often outweigh it.", "The remaining notes are on the crystal's structure and ground state.", "The crystal's relaxation began in space group P2_1/c with 24 atoms in the primitive cell, and ended within 0.03 Å of the higher symmetry of space group C2/c.", "The crystal lies 57 meV per atom above another structure of this formula, one from the Materials Project in space group Pbcm.", "The magnetic order is undecided, since the lowest states are too close to rank with confidence.", "The gap depends on the order: in r²SCAN+U+rVV10 and on the same k-points, another state, with opposed spins and no net moment, has a gap that is 0.08 eV wider.", "The electrons with a U may settle in several states, and this is the lowest that a search found in this cell."]}, "run_times": {"this_property": ["r²SCAN+U+rVV10 single point with electric field gradients (24 atoms, 160 k-points, spin-polarised): 23 s on 16 vCPUs (AMD EPYC).", "r²SCAN+U+rVV10 single point (24 atoms, 160 k-points, spin-polarised): 66 s on 16 vCPUs (Intel Xeon).", "Together these used 24 vCPU-minutes."]}}